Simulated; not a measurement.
{"formula": "InSn3Te4", "space_group": "P4/mmm", "property": "plasma frequency and Fermi velocity", "method": {"name": "r²SCAN+rVV10", "program": "The DFT code and BoltzTraP2 26.3.1", "known_error": "In our tests on 28 metals, its plasma frequencies missed the measured ones by 13% in the median and were mostly too high, most of all in the magnets Fe and FeSn, at 1.7 and 2.6 times the measured."}, "notes": ["BoltzTraP2 interpolated the bands from 216 irreducible k-points. The sums over the Fermi surface are at 300 K, without spin–orbit coupling. The plasma frequency is Drude's, unscreened. All electrons are taken to have one mean free path λ, which isn't calculated. Correlations that make electrons heavier are left out."], "values": {"plasma_frequency_eV": 2.58, "rms_fermi_velocity_1e5_m_per_s": 6.39, "resistivity_times_mean_free_path_1e-16_ohm_m2": 50.1, "lowest_plasma_frequency_eV": 1.93, "highest_plasma_frequency_eV": 2.85, "resistivity_times_mean_free_path_along_best_axis_1e-16_ohm_m2": 40.5, "resistivity_times_mean_free_path_along_worst_axis_1e-16_ohm_m2": 95.6}, "structure": {"cell": {"a": 4.441, "c": 12.666}, "sites": [["In", "1a", 0, 0, 0], ["Sn", "1b", 0, 0, 0.5], ["Sn", "2h", 0.5, 0.5, 0.2505], ["Te", "1c", 0.5, 0.5, 0], ["Te", "1d", 0.5, 0.5, 0.5], ["Te", "2g", 0, 0, 0.2495]], "relaxed_in": "r²SCAN+rVV10", "starting_structure": "a calculated one from the Alexandria database"}, "ground_state": {"method": "r²SCAN+rVV10", "program": "dft", "energy_above_hull_meV_per_atom": 20, "magnetic_order": "none"}, "notes_on_the_results": {"notes": ["The plasma frequency is 2.85 eV in the ab plane and 1.93 along c, with a root mean square of 2.58. On their own k-mesh, these sums have 0.20 states per eV and atom at the Fermi level.", "The resistivity times λ is 40.5 × 10⁻¹⁶ Ω m² in the ab plane and 95.6 along c, with a harmonic mean of 50.1."]}, "run_times": {"this_property": ["r²SCAN+rVV10 single point with band energies (8 atoms, 196 k-points, bands at 44 k-points): 18 s on 4 vCPUs (AMD EPYC).", "r²SCAN+rVV10 single point with band energies, 4 runs (8 atoms, 196 k-points): from 7 s (bands at 98 k-points) to 17 s (bands at 320 k-points) on 16 vCPUs (AMD EPYC), summing to 43 s.", "BoltzTraP2, band interpolation and Boltzmann transport, 3 runs (8 atoms): from 3 s (3 bands, 216 irreducible k-points) to 5 s (5 bands, 44 irreducible k-points) on 4 vCPUs (AMD EPYC), summing to 12 s.", "Together these used 13 vCPU-minutes."]}}